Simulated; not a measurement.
{"series": "Scattering at one chosen face of each conductor, with about 8 H atoms on each nm², laid at random and annealed", "what_changes": "the conductor, and with it the face", "about": "These values are gathered from the members' own records, and the series may have further members that aren't given here. A pair of members is compared in the methods that have both. The methods disagree on it if two put it in opposite orders, each by more than any stated margin, and it's otherwise too close to tell if one is within that margin. Signs are counted likewise. A percentage is null where the mean size is within the margin. Agreement between methods doesn't show that they're right.", "quantities": [{"quantity": "drift_lost", "methods_and_checks": ["Plane-wave PAW DFT in the DFT code gave the probabilities with which the face reflects each Bloch state at the Fermi level of a half-infinite crystal into each other one. Boltzmann's equation then gave what that costs a current along the face, with the crystal's own band velocities and one mean free path for all states. Nothing is fitted. Structures were relaxed in r²SCAN (with rVV10 under a sheet), in cells about 1 nm wide, but for steps and ordered layers. A learned potential first relaxed any defects and roughness, and annealed or melted any cover that was laid at random, which may have ordered. All methods share those structures. Faces and their endings were chosen by their geometry, and not by their energies. drift_lost is 0 for a face that keeps every electron's velocity along it, and 1 for a diffuse one, and it passes 1 where electrons are turned back. One minus it is the specularity that gives a thick film the same resistivity under Fuchs' boundary condition on this crystal's own Fermi surface. That isn't the one that the free-electron formula would fit, nor the share that keeps its wavevector. The added resistivity times the thickness is for one such face on a film that is much thicker than the mean free path, and doesn't depend on that path. Both are means over the current's directions in the face, unless one is named. A point defect's cross-section is the rise in drift_lost over the flat bare face's, times the area for each defect. The atoms are frozen. Left out are roughness on scales beyond the cell, any conduction by surface states or by a covering layer itself, collisions while an electron lingers at the face, and a thin film's own quantised bands. This method missed its lab check. The main method differed from 14 measured rises in resistivity of thin single-crystal films, of 6 elemental metals, by a factor of 1.8 on average (all too low), with a guessed roughness or cover and the other face diffuse. In the one magnet it was over fourfold too low. It differed from 12 measured effects of covering or roughening a face by a factor of 2.0 on average, and on differences between one metal's covers did hardly better than predicting none. Nearly all of those measurements are from one laboratory. No compound has a firm check. Earlier calculations of scattering at faces missed too. For adsorbates in eight small cells, a cutoff of 570 eV, a thicker slab and a denser self-consistent mesh each moved drift_lost by at most 1.5%, four times the summed k-points by at most 3% (but one bare face's by 7%), and a deeper and finer relaxation by at most 6%. Cells 1.5 times as wide moved it by at most 3% for four rough faces and by +13% for an oxidised one, and raised four lone adsorbates' cross-sections by 0 to 23%. A smearing of 0.2 eV can itself change a face's reflections. Quantum wave packets, in tight-binding models fitted to DFT, were run on wide unrelaxed films 4 to 10 nm thick, with a lifetime of 15 fs. Their rise over the bulk's resistivity was the following multiple of this model's for the same finite film: 1.07 to 1.4 for rough Cu(111) and Cu(100), 1.4 to 1.6 for rough Rh(111), 1.6 to 2.4 for rough Mo(100), 0.8 to 0.9 for flat Cu(111), 1.2 to 1.3 for flat Rh(111), and 1.6 to 1.9 for flat Mo(100). On flat Cu(100) they gave a rise of 2 to 4%, where this model gives under 0.5%."], "members": [{"member": "Cu(111)", "r²SCAN": 0.94, "PBEsol": 0.908, "LAK": 0.954}, {"member": "Al(111)", "note": "Its two samples' drift_lost differs by 0.06.", "r²SCAN": 0.786, "PBEsol": 0.791, "LAK": 0.789}, {"member": "Co(0001)"}, {"member": "CoAl(110)"}, {"member": "CoSi2(111), ending in Si that lies 0.77 Å above the next layer, of Co", "note": "Its two samples' drift_lost differs by 0.12.", "r²SCAN": 0.567, "PBEsol": 0.58, "LAK": 0.557}, {"member": "CuAl2(110), ending in Al that lies 1.35 Å above the next layer, of Al (cut 1)", "r²SCAN": 0.806, "PBEsol": 0.807, "LAK": 0.798}, {"member": "Ir(111)", "r²SCAN": 0.79, "PBEsol": 0.787, "LAK": 0.799, "PBEsol+SOC": 0.782}, {"member": "IrAl(110)", "note": "Its own record has a doubt."}, {"member": "Mo(110)", "r²SCAN": 0.344, "PBEsol": 0.343, "LAK": 0.344}, {"member": "NiAl(110)", "note": "The two samples have the same energy within 5 meV, and are probably one ordered structure, so their mean isn't one over disorder.", "r²SCAN": 0.783, "PBEsol": 0.751, "LAK": 0.786}, {"member": "NiSi(010)", "r²SCAN": 0.88, "PBEsol": 0.882, "LAK": 0.866}, {"member": "NiSi2(111), ending in Si that lies 0.78 Å above the next layer, of Ni", "note": "Its two samples' drift_lost differs by 0.10.", "r²SCAN": 0.613, "PBEsol": 0.605, "LAK": 0.633}, {"member": "Rh(111)", "r²SCAN": 0.675, "PBEsol": 0.67, "LAK": 0.695}, {"member": "RhAl(110)", "note": "Its two samples' drift_lost differs by 0.11. Its own record has a doubt."}, {"member": "Ru(0001)", "r²SCAN": 0.269, "PBEsol": 0.264, "LAK": 0.277}, {"member": "RuAl(110)", "r²SCAN": 0.55, "PBEsol": 0.558, "LAK": 0.556}, {"member": "TiSi2(001)", "note": "In this cell the flat bare face is reconstructed, with its outermost atoms 0.16 Å rms off the crystal's period. It may differ in another cell or when warm.", "r²SCAN": 0.763, "PBEsol": 0.76, "LAK": 0.764}, {"member": "W(110)", "r²SCAN": 0.229, "PBEsol": 0.26, "LAK": 0.205, "PBEsol+SOC": 0.256}]}, {"quantity": "one face's added resistivity times the film's thickness, in µΩ cm nm", "methods_and_checks": ["Plane-wave PAW DFT in the DFT code gave the probabilities with which the face reflects each Bloch state at the Fermi level of a half-infinite crystal into each other one. Boltzmann's equation then gave what that costs a current along the face, with the crystal's own band velocities and one mean free path for all states. Nothing is fitted. Structures were relaxed in r²SCAN (with rVV10 under a sheet), in cells about 1 nm wide, but for steps and ordered layers. A learned potential first relaxed any defects and roughness, and annealed or melted any cover that was laid at random, which may have ordered. All methods share those structures. Faces and their endings were chosen by their geometry, and not by their energies. drift_lost is 0 for a face that keeps every electron's velocity along it, and 1 for a diffuse one, and it passes 1 where electrons are turned back. One minus it is the specularity that gives a thick film the same resistivity under Fuchs' boundary condition on this crystal's own Fermi surface. That isn't the one that the free-electron formula would fit, nor the share that keeps its wavevector. The added resistivity times the thickness is for one such face on a film that is much thicker than the mean free path, and doesn't depend on that path. Both are means over the current's directions in the face, unless one is named. A point defect's cross-section is the rise in drift_lost over the flat bare face's, times the area for each defect. The atoms are frozen. Left out are roughness on scales beyond the cell, any conduction by surface states or by a covering layer itself, collisions while an electron lingers at the face, and a thin film's own quantised bands. This method missed its lab check. The main method differed from 14 measured rises in resistivity of thin single-crystal films, of 6 elemental metals, by a factor of 1.8 on average (all too low), with a guessed roughness or cover and the other face diffuse. In the one magnet it was over fourfold too low. It differed from 12 measured effects of covering or roughening a face by a factor of 2.0 on average, and on differences between one metal's covers did hardly better than predicting none. Nearly all of those measurements are from one laboratory. No compound has a firm check. Earlier calculations of scattering at faces missed too. For adsorbates in eight small cells, a cutoff of 570 eV, a thicker slab and a denser self-consistent mesh each moved drift_lost by at most 1.5%, four times the summed k-points by at most 3% (but one bare face's by 7%), and a deeper and finer relaxation by at most 6%. Cells 1.5 times as wide moved it by at most 3% for four rough faces and by +13% for an oxidised one, and raised four lone adsorbates' cross-sections by 0 to 23%. A smearing of 0.2 eV can itself change a face's reflections. Quantum wave packets, in tight-binding models fitted to DFT, were run on wide unrelaxed films 4 to 10 nm thick, with a lifetime of 15 fs. Their rise over the bulk's resistivity was the following multiple of this model's for the same finite film: 1.07 to 1.4 for rough Cu(111) and Cu(100), 1.4 to 1.6 for rough Rh(111), 1.6 to 2.4 for rough Mo(100), 0.8 to 0.9 for flat Cu(111), 1.2 to 1.3 for flat Rh(111), and 1.6 to 1.9 for flat Mo(100). On flat Cu(100) they gave a rise of 2 to 4%, where this model gives under 0.5%."], "members": [{"member": "Cu(111)", "r²SCAN": 10.96, "PBEsol": 10.49, "LAK": 11.2}, {"member": "Al(111)", "note": "Its two samples' drift_lost differs by 0.06.", "r²SCAN": 7.45, "PBEsol": 7.07, "LAK": 7.63}, {"member": "Co(0001)"}, {"member": "CoAl(110)"}, {"member": "CoSi2(111), ending in Si that lies 0.77 Å above the next layer, of Co", "note": "Its two samples' drift_lost differs by 0.12.", "r²SCAN": 10.7, "PBEsol": 10.77, "LAK": 10.62}, {"member": "CuAl2(110), ending in Al that lies 1.35 Å above the next layer, of Al (cut 1)", "r²SCAN": 10.55, "PBEsol": 10.07, "LAK": 10.72}, {"member": "Ir(111)", "r²SCAN": 4.63, "PBEsol": 4.62, "LAK": 4.73, "PBEsol+SOC": 4.87}, {"member": "IrAl(110)", "note": "Its own record has a doubt."}, {"member": "Mo(110)", "r²SCAN": 3.63, "PBEsol": 3.51, "LAK": 3.75}, {"member": "NiAl(110)", "note": "The two samples have the same energy within 5 meV, and are probably one ordered structure, so their mean isn't one over disorder.", "r²SCAN": 10.85, "PBEsol": 10.34, "LAK": 10.94}, {"member": "NiSi(010)", "r²SCAN": 19.09, "PBEsol": 19.17, "LAK": 18.83}, {"member": "NiSi2(111), ending in Si that lies 0.78 Å above the next layer, of Ni", "note": "Its two samples' drift_lost differs by 0.10.", "r²SCAN": 18.59, "PBEsol": 17.13, "LAK": 19.83}, {"member": "Rh(111)", "r²SCAN": 3.5, "PBEsol": 3.5, "LAK": 3.6}, {"member": "RhAl(110)", "note": "Its two samples' drift_lost differs by 0.11. Its own record has a doubt."}, {"member": "Ru(0001)", "r²SCAN": 1.92, "PBEsol": 1.9, "LAK": 1.98}, {"member": "RuAl(110)", "r²SCAN": 6.0, "LAK": 6.09}, {"member": "TiSi2(001)", "note": "In this cell the flat bare face is reconstructed, with its outermost atoms 0.16 Å rms off the crystal's period. It may differ in another cell or when warm.", "r²SCAN": 12.54, "PBEsol": 12.54, "LAK": 12.5}, {"member": "W(110)", "r²SCAN": 3.33, "PBEsol": 3.49, "LAK": 3.35, "PBEsol+SOC": 4.03}]}]}